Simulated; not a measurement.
{"formula": "Ba2Zn2SnGe", "space_group": "P-6m2", "property": "relaxed structure and formation energy", "method": {"name": "r²SCAN", "program": "dft", "known_error": "On alloys and other crystals with few anions or none in our tests, it missed measured formation enthalpies by 0.05 eV per atom and volumes by 1.5% on average. Its competing phases and elements may have used any of our builds. Put on one zero, their energies agreed within 0.13 meV per atom in nine of ten, but about one magnetic run in fifty ended in another state."}, "notes": ["A learned potential took the relaxation's first steps, and DFT finished it. No distortion of lower symmetry was looked for, except any that an order of spins or orbitals brings, so the crystal may be unstable against one.", "The values with spin–orbit coupling rest on a further run, with no atom moved. All the others leave it out.", "The hull is built from a list of measured and predicted phases of these elements, in the same method. Most of those were relaxed by a learned potential and then loosely by DFT, which in a few left the potential's cell as it was.", "The states at the Fermi level are averaged over about 0.1 eV.", "A label such as Zn1 counts that element's sites, in the structure's order.", "The formation energy is relative to bcc Ba, hcp Zn, grey Sn and diamond Ge.", "Our list of phases has no other structure of this formula, so none was compared.", "r²SCAN puts grey tin, the reference for Sn, about 0.1 eV per atom too far below white tin, the metal (against the real difference in Mehl et al., arXiv:2010.07168). So a metal's formation energy can be about 0.1 eV too high for each Sn atom, as our fit to measured intermetallics also finds, with a wide scatter. That changes its energy above the hull only where elemental Sn is a competing phase."], "structure": {"cell": {"a": 4.563, "c": 9.891}, "sites": [["Ba", "2g", 0, 0, 0.241], ["Zn", "1c", "1/3", "2/3", 0], ["Zn", "1f", "2/3", "1/3", 0.5], ["Sn", "1d", "1/3", "2/3", 0.5], ["Ge", "1e", "2/3", "1/3", 0]], "relaxed_in": "r²SCAN", "before_relaxation": {"source": "a calculated one from the Open Quantum Materials Database", "space_group": "P-6m2", "cell": {"a": 4.617, "c": 9.868}, "sites": [["Ba", "2g", 0, 0, 0.2412], ["Zn", "1c", "1/3", "2/3", 0], ["Zn", "1f", "2/3", "1/3", 0.5], ["Sn", "1d", "1/3", "2/3", 0.5], ["Ge", "1e", "2/3", "1/3", 0]]}}, "values": {"formation_energy_eV_per_atom": -0.601, "energy_above_hull_meV_per_atom": 14, "cohesive_energy_eV_per_atom": 2.96, "band_gap_eV": 0.0, "states_at_fermi_level_per_eV_per_atom": 0.2, "unenhanced_sommerfeld_coefficient_mJ_per_K2_per_mol_of_atoms": 0.46, "density_g_per_cm3": 5.56, "volume_Å3_per_atom": 29.73, "magnetic_order": "none", "formation_energy_with_spin_orbit_eV_per_atom": -0.603, "band_gap_with_spin_orbit_eV": 0.0, "states_at_fermi_level_with_spin_orbit_per_eV_per_atom": 0.19, "dimensions_of_bonding": 3, "is_polar": false, "nearest_neighbours_Å": {"Zn–Ge": 2.63, "Zn–Sn": 2.63, "Ba–Zn": 3.55}, "neighbours": {"Ba": "6 Zn (3 at 3.55 and 3 at 3.67 Å), 3 Ge at 3.55 Å and 3 Sn at 3.67 Å", "Zn1": "3 Ge at 2.63 Å and 6 Ba at 3.55 Å", "Zn2": "3 Sn at 2.63 Å and 6 Ba at 3.67 Å", "Sn": "3 Zn at 2.63 Å and 6 Ba at 3.67 Å", "Ge": "3 Zn at 2.63 Å and 6 Ba at 3.55 Å"}, "lowest_mixture_of_other_formulas": [{"formula": "BaZnGe", "space_group": "P6_3/mmc", "share_of_atoms": 0.5, "formation_energy_eV_per_atom": -0.596, "structure_is_from": "the Materials Project"}, {"formula": "BaZnSn", "space_group": "P6_3/mmc", "share_of_atoms": 0.5, "formation_energy_eV_per_atom": -0.636, "structure_is_from": "the Materials Project"}], "energy_above_that_mixture_meV_per_atom": 14}, "notes_on_the_results": {"notes": ["No lower state came from starting with parallel spins.", "It has no gap, as the valence and conduction bands overlap, by at least 0.69 eV.", "With spin–orbit coupling it has no gap, as the valence and conduction bands overlap by at least 0.60 eV. Without it there is none, as they overlap by at least 0.69 eV. The two overlaps come from different k-points, so a change in them needn't all be the coupling's."]}, "run_times": {"relaxation_and_ground_state": ["The learned potential PET-MAD, first guess at the structure, which DFT may not use (6 atoms): 12 s on 4 vCPUs (Intel Xeon).", "r²SCAN single point, 5 runs (6 atoms): from 13 s (256 k-points, light settings) to 18 s (605 k-points) on 4 vCPUs (Intel Xeon), summing to 79 s.", "r²SCAN relaxation (6 atoms, 256 k-points, 5 steps): 22 s on 4 vCPUs (Intel Xeon).", "r²SCAN single point with band energies, 2 runs (6 atoms, 324 k-points): 18 s (bands at 8 k-points) and 57 s (bands at 128 k-points) on 4 vCPUs (Intel Xeon).", "r²SCAN single point with band energies (6 atoms, 324 k-points, bands at 330 k-points): 12 s on 16 vCPUs (Intel Xeon).", "r²SCAN single point with density of states (6 atoms, 147 k-points, 1,176-point k-mesh for the density of states): 36 s on 4 vCPUs (Intel Xeon).", "r²SCAN+SOC single point with density of states (6 atoms, 147 k-points, 1,176-point k-mesh for the density of states): 28 s on 16 vCPUs (Intel Xeon).", "r²SCAN+SOC single point with band energies (6 atoms, 147 k-points, bands at 10 k-points): 46 s on 4 vCPUs (Intel Xeon).", "Together these used 29 vCPU-minutes."]}}